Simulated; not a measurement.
{"formula": "Y5Fe", "space_group": "C2/m", "property": "plasma frequency and Fermi velocity", "method": {"name": "r²SCAN", "program": "The DFT code and BoltzTraP2 26.3.1", "known_error": "In our tests on 28 metals, its plasma frequencies missed the measured ones by 13% in the median and were mostly too high, most of all in the magnets Fe and FeSn, at 1.7 and 2.6 times the measured."}, "notes": ["BoltzTraP2 interpolated the bands from 1366 irreducible k-points. The sums over the Fermi surface are at 300 K, without spin–orbit coupling. The plasma frequency is Drude's, unscreened. All electrons are taken to have one mean free path λ, which isn't calculated. Correlations that make electrons heavier are left out.", "These are the figures of the magnetic order that is given, and can change much with that order.", "The remaining notes are on the crystal's structure and ground state.", "r²SCAN puts the magnetic metals Cr, Fe and Co too low in energy beside many of their compounds, so one that has been made can seem unstable, most of all where that element is among its competing phases.", "r²SCAN can give a metal moments that are too large, or that the real one lacks, and can choose the wrong order."], "values": {"plasma_frequency_eV": 2.02, "rms_fermi_velocity_1e5_m_per_s": 2.43, "resistivity_times_mean_free_path_1e-16_ohm_m2": 30.6, "lowest_plasma_frequency_eV": 1.44, "highest_plasma_frequency_eV": 2.43, "resistivity_times_mean_free_path_along_best_axis_1e-16_ohm_m2": 21.6, "resistivity_times_mean_free_path_along_worst_axis_1e-16_ohm_m2": 58.0}, "structure": {"cell": {"a": 12.234, "b": 3.6, "c": 8.602, "beta": 111.66}, "sites": [["Y", "2a", 0, 0, 0], ["Y", "4i", 0.3305, 0, 0.206], ["Y", "4i", 0.3706, 0, 0.6303], ["Fe", "2c", 0, 0, 0.5]], "relaxed_in": "r²SCAN", "starting_structure": "a calculated one from the Alexandria database"}, "ground_state": {"method": "r²SCAN", "program": "dft", "energy_above_hull_meV_per_atom": 123, "magnetic_order": "antiferromagnetic"}, "notes_on_the_results": {"notes": ["The plasma frequency is 2.43 eV along b, 2.04 at 2° from [10−1] and 1.44 at 19° from [101], with a root mean square of 2.02. On their own k-mesh, these sums have 0.77 states per eV and atom at the Fermi level.", "The resistivity times λ is 21.6 × 10⁻¹⁶ Ω m² along b, 29.0 at 5° from [10−1] and 58.0 at 16° from [101], with a harmonic mean of 30.6.", "The remaining notes are on the crystal's structure and ground state.", "Against the structure on which the magnetic orders were first compared, the lowest one's relaxation shifts atoms by up to 0.04 Å."]}, "run_times": {"this_property": ["r²SCAN single point with band energies, 8 runs (12 atoms, 300 k-points, spin-polarised): from 52 s (bands at 74 k-points) to 2.2 min (bands at 208 k-points) on 16 vCPUs, summing to 12 min.", "BoltzTraP2, band interpolation and Boltzmann transport, 4 runs (12 atoms, 20 bands): from 5 s (74 irreducible k-points) to 11 s (1,366 irreducible k-points) on 4 vCPUs (AMD EPYC), summing to 27 s.", "Together these used 3.3 vCPU-hours."]}}